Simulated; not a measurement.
{"formula": "NiCr2O4", "space_group": "Fd-3m", "property": "relaxed structure and ground state", "method": {"name": "optB88-vdW", "program": "VASP 6.6.1", "in_general": "The crystal is relaxed with density functional theory in VASP, a plane-wave PAW code, using optB88-vdW, a nonlocal van der Waals functional, with spin. DFT starts from a learned potential's guess (PET-MAD or PET-OMat) where that lies near the starting structure, and from the starting structure too where the guess goes far. A few collinear magnetic orders are tried wherever a moment survives, and the relaxation keeps the starting symmetry unless such an order lowers it. All this is at 0 K, for perfectly ordered crystals, without zero-point energy, spin–orbit coupling or a Hubbard U. VASP gives the energies, forces and stresses, and our own optimiser moves the atoms and the cell, with the stress corrected for the finite cutoff.", "caveats": ["This functional's exchange is a GGA's, which makes a magnetic insulator's gap far too narrow, or closes it. In our test rev-vdW-DF2 gave NiCl₂ 1.0 eV, where HSE06 gave 4.2.", "The ground state's runs didn't search the filling of the open d or f shell, so a state of lower energy, perhaps with a gap, may have been missed."]}, "notes": ["This functional's exchange is a GGA's, which makes a magnetic insulator's gap far too narrow, or closes it. In our test rev-vdW-DF2 gave NiCl₂ 1.0 eV, where HSE06 gave 4.2."], "structure": {"origin_choice": 2, "cell": {"a": 8.311}, "sites": [["Ni", "8a", 0.125, 0.125, 0.125], ["Cr", "16d", 0.5, 0.5, 0.5], ["O", "32e", 0.262, 0.262, 0.262]], "relaxed_in": "optB88-vdW", "starting_structure": "a measured one from the Crystallography Open Database", "before_relaxation": {"space_group": "Fd-3m", "origin_choice": 2, "cell": {"a": 8.309}, "sites": [["Ni", "8a", 0.125, 0.125, 0.125], ["Cr", "16d", 0.5, 0.5, 0.5], ["O", "32e", 0.2615, 0.2615, 0.2615]]}}, "values": {"volume_Å3_per_atom": 10.25, "density_g_per_cm3": 5.24, "formation_energy_eV_per_atom": -1.841, "band_gap_eV": 0.0, "magnetic_order": "ferrimagnetic", "net_spin_moment_μB_per_formula_unit": 4.0, "largest_atomic_spin_moment_μB": 2.29}, "measured": ["Measured at 302 K: a = 8.309 Å (Ueno et al., Acta Crystallographica C, 1999; COD 2009226). The relaxed volume is 0.1% larger. In the measured cell, the relaxed fractional coordinates put every atom within 0.01 Å of its measured place."], "notes_on_the_results": {"notes": ["Relaxed NiCr₂O₄: space group Fd-3m, 14 atoms in the primitive cell, 10.25 Å³ per atom, 5.24 g/cm³", "Neighbours: Ni has 4 O at 1.97 Å [NiO₄ tetrahedron]. Cr has 6 O at 1.98 Å [CrO₆ octahedron, angles 84 to 96°]. O has 1 Ni at 1.97 Å and 3 Cr at 1.98 Å. The shortest Cr–Cr distance is 2.94 Å, Ni–Cr 3.45 Å and Ni–Ni 3.60 Å.", "Formation energy: −1.841 eV per atom, from ferromagnetic fcc Ni (space group Fm-3m), antiferromagnetic bcc Cr (space group Im-3m) and O₂ molecules.", "Magnetism: undecided, since the lowest states are too close to rank with confidence. One has a net moment of 1.0 μB per formula unit, and the results here are for another, which is ferrimagnetic, with a net moment of 4.00 μB per formula unit (μ₀M = 0.650 T). Spins are parallel out to 2.94 Å, and opposed in all of the Cr–Ni pairs at 3.45 Å and in none of the Ni–Ni pairs at 3.60 Å. The moments within atomic spheres, whose radii are about 0.4 of each atom's shortest bond and so grow with it, are Ni −1.25, Cr 2.29, O −0.05 μB.", "This is the lowest state found from 11 collinear starts. On the structure relaxed from parallel spins, rougher runs with fewer k-points give the states these energies in meV per Ni or Cr atom, by the share of pairs that are opposed: this order (none of Cr–Cr at 2.94 Å, all of Cr–Ni at 3.45 Å and none of Ni–Ni at 3.60 Å), 0; half of Cr–Cr at 2.94 Å, 3/4 of Cr–Ni at 3.45 Å and none of Ni–Ni at 3.60 Å, +8.9; 2/3 of Cr–Cr at 2.94 Å, half of Cr–Ni at 3.45 Å and half of Ni–Ni at 3.60 Å, +42. Some spins of a parallel start turned over by themselves, so there is no relaxed parallel state to compare with. The list leaves out further states, from +46 up.", "Band gap (optB88-vdW): none, so it is a metal. The density of states at the Fermi level, averaged over about 0.1 eV, is 0.62 per eV per atom. Its spin polarisation is 100%, in favour of the majority spin. It is a half-metal: the minority spin has a gap of 1.49 eV, with the Fermi level 1.04 eV above the gap's lower edge."]}, "run_times": {"this_calculation": ["VASP, optB88-vdW single point, 13 runs (14 atoms): from 50 s (5×5×5 k-mesh, light settings) to 5.7 min (7×7×7 k-mesh, spin-polarised) on 16 vCPUs, summing to 32 min.", "VASP, optB88-vdW single point, 2 runs (28 atoms, 64 k-points, spin-polarised, light settings): 7.1 to 12 min each on 32 vCPUs.", "The learned potential PET-OMat, finite-difference Hessian to precondition DFT's relaxation, 3 runs: from 9 s (14 atoms) to 16 s (28 atoms) on 4 vCPUs, summing to 37 s.", "VASP, optB88-vdW relaxation, 2 runs (14 atoms, 5×5×5 k-mesh, spin-polarised): 12 min (5 steps) and 16 min (6 steps) on 16 vCPUs.", "VASP, optB88-vdW relaxation (28 atoms, 72 k-points, spin-polarised, 8 steps): 84 min on 32 vCPUs (AMD EPYC).", "VASP, optB88-vdW single point with band energies (14 atoms, 7×7×7 k-mesh, bands at 49 k-points, spin-polarised): 5.3 min on 16 vCPUs (Intel Xeon).", "Together these used 72 vCPU-hours."]}}